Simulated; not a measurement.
{"formula": "SrClF", "space_group": "P4/nmm", "property": "the elastic constants, and the bulk, shear and Young's moduli", "method": {"name": "small strains, starting from the crystal as relaxed in rVV10", "program": "VASP 6.6.1", "run_in": "rVV10", "as_run": ["VASP strained the relaxed crystal, in rVV10."], "in_general": "The cell is strained slightly along each independent direction, its atoms are relaxed, and the elastic constants are read from the stresses, in the ground state's own method and magnetic order. The moduli are Hill's means for a dense polycrystal at 0 K. They say how a perfect crystal gives at first, and nothing of when it yields or breaks. Our DFT code, VASP or ABINIT gives the forces and stresses, and our own scripts fit the constants to them. Outside our DFT code they also relax the atoms, and they correct VASP's stress for its cutoff."}, "notes": ["VASP strained the relaxed crystal, in rVV10."], "structure": {"origin_choice": 2, "cell": {"a": 4.137, "c": 6.999}, "sites": [["Sr", "2c", 0.25, 0.25, 0.2019], ["Cl", "2c", 0.25, 0.25, 0.6435], ["F", "2a", 0.75, 0.25, 0]], "relaxed_in": "rVV10", "starting_structure": "a measured one from the Crystallography Open Database"}, "values": {"bulk_modulus_in_GPa": 55, "shear_modulus_in_GPa": 27, "Young's_modulus_in_GPa": 69}, "notes_on_the_results": {"notes": ["Elastic constants in GPa (atoms relaxed under strains of about 1%, x along a and y in the plane of a and b): C₁₁ = 92.2, C₁₂ = 30.5, C₁₃ = 43.1, C₃₃ = 79.1, C₄₄ = 27.7, C₆₆ = 30.8.", "A polycrystal, by Hill's mean: bulk modulus 55.2 GPa, shear modulus 26.5 GPa, Young's modulus 68.6 GPa, Poisson's ratio 0.29."]}, "run_times": {"this_calculation": ["The learned potential PET-OMat, finite-difference Hessian to precondition DFT's relaxation, 4 runs (6 atoms): 5 to 6 s each on 4 vCPUs (AMD EPYC), summing to 21 s.", "VASP, rVV10 relaxation in a fixed cell for the elastic constants, 4 runs (6 atoms, 150 k-points): from 51 s (2 steps) to 76 s (3 steps) on 16 vCPUs (AMD EPYC), summing to 4.2 min.", "Together these used 69 vCPU-minutes."]}}